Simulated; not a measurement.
{"formula": "Y2Cu6Al", "space_group": "P-3m1", "property": "Bader charges", "method": {"name": "r²SCAN, with Bader's analysis of the density", "program": "our DFT code", "known_error": "In our tests on over 100 crystals, our DFT code's and VASP's mean charges of an element differed by 0.01 e in the median, and by about 0.3 e at most, in perchlorates, where our DFT code's match a calculation with all the electrons."}, "notes": ["A Bader charge is not an oxidation state: in a salt it's usually smaller, and in an alloy it also counts how the atoms share the space.", "Our own script averages the atoms' charges, and gives any maximum of the density on a bond between two like atoms of a non-metal or metalloid to those atoms.", "Electrons between the atoms, as in an electride, count as an atom's unless the density has a maximum there."], "structure": {"cell": {"a": 5.414, "c": 5.647}, "sites": [["Y", "2d", "1/3", "2/3", 0.1564], ["Cu", "6i", 0.1787, 0.8213, 0.6593], ["Al", "1a", 0, 0, 0]], "relaxed_in": "r²SCAN", "starting_structure": "a calculated one from the Alexandria database"}, "values": {"mean_charges_e": {"Y": 1.67, "Cu": -0.68, "Al": 0.73}, "mean_basin_volumes_Å3": {"Y": 15.1, "Cu": 16.7, "Al": 13.1}}, "ground_state": {"method": "r²SCAN", "program": "our DFT code", "energy_above_hull_meV_per_atom": 60, "magnetic_order": "none"}, "run_times": {"this_property": ["Our DFT code, r²SCAN single point with Bader charges (9 atoms, 9×9×9 k-mesh): 27 s on 4 vCPUs (AMD EPYC)."]}}